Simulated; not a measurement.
{"film": "amorphous SnO₂", "defect": "one added H", "series": "Added H atoms in amorphous SnO₂, from site to site", "method": "Plane-wave PAW DFT in our DFT code, at the one k-point (¼, ¼, ¼) and at the film's own fixed lattice. r²SCAN found the structures, with the middle of a smooth cutoff at 330 eV in the searches and then at 540 eV. HSE06, DD-PBE0 and HISS are single points at those structures, at 510 eV. DD-PBE0 has 1/ε∞ = 0.259 of exact exchange, by the film's calculated ε∞, and HISS is a double range-separated hybrid. An even number of electrons was relaxed without spin, and then tested for a lower magnetic state in r²SCAN, but in the hybrids only at saddles with a narrow gap. \"HSE06, relaxed\" is no single point, but has each structure converged again in HSE06. At each charge DFT relaxed starting structures about the site, and for a full shell that stayed there a learned potential proposed more. The lowest form at the site was taken, which needn't be the lowest in the cell. Where hops were searched, it then settled, step by step, into any lower minimum that it reaches with its electrons kept, either over less than 0.2 eV or, if that minimum is no hop away, by a way no higher than its lowest hop. Values are for the settled form unless they say otherwise. H was searched throughout one sphere, of radius 3.5 Å about an O, so its forms lie at different places. At +1 it's a hydroxyl. At −1 it was searched as H⁻ on metal, and separately as a hydroxyl beside two electrons that metals trap within 4.2 Å of the H, and a level takes the lower of those in each method unless it says otherwise. That second search mostly began by drawing two metals together as the O between them made way, or by making room for a lone pair on any Sn, Sb or Ge. It had no learned potential, hops or settling, so how fast its form arises is unknown, and charge 0 wasn't started from it. A hop moves an O or H by over 1.5 Å to another site, or changes what an H is bonded to. It keeps any trapped electrons at every minimum and saddle on its way, and in r²SCAN has a barrier back of at least 0.15 eV. Its barrier is r²SCAN's highest saddle over the start, with no zero-point energy or correction for images. Where it has several, those within 0.1 eV of that one were tested too, and some lower ones, as where its prefactor is large. Its rate adds the waiting time over any of them that lengthens the wait by a quarter or more in some method. An untested one may still be the slowest. A rate is along that one way, and counts no time in any minimum but the start. A hop's end may fall further. A single hop may be undone, so these aren't the activation energies of diffusion. Climbing-image nudged elastic bands (NEBs) ran towards the likeliest neighbouring minima. A saddle was sought at each hump, and any that converged was relaxed down both sides, until saddles, or NEBs with no hump, joined the two ends, or a few rounds had run. The lowest hops found are given, with each sort of end in turn. Rates are from harmonic transition-state theory with quantum modes and no thermal expansion, times Skodje and Truhlar's tunnelling factor for a parabolic barrier. A prefactor is one saddle's rate divided by exp(−barrier/kT), so it includes the zero-point energy, which the barrier leaves out. Every method's rate has r²SCAN's prefactor, in which any other mode within 15 cm⁻¹ of zero counts as 15. The modes are the whole cell's, at the lower cutoff. Structures and charges are r²SCAN's. A metal counts as bonded to O and to H within 2.6 and 2.35 Å for Sn. A bond to O is broken or made if it passes that by 0.15 Å on both sides. Coordinates are in Å from the O, the vacant site, the H or the middle of two H.", "film's_making": "The film is modelled by 6 cubic and periodic cells of 156 atoms, with no surface and no hydrogen of their own. They're fully oxidised (Sn at +4), so no cation dopes them, and they have no carriers. A learned potential cooled each from a melt, at 30 K/ps from 1,900 to 700 K, at no pressure. r²SCAN relaxed the cells to zero pressure, though a cube keeps a shear stress, mostly of 1 to 2 GPa, and aged them: it put a vacancy (neutral, and +2) or a proton at each O, or a hydride beside each metal atom, relaxed, undid that and relaxed again, and kept forms that were over 0.04 eV lower with no O–O or metal–metal bond. A wider search can still find lower ones. A sputtered or ALD film isn't made so, and its structure may differ.", "known_errors": "A random sample of defects was repeated, across some tens of amorphous oxides of In or Sn with various other cations. At the same structures, 55 r²SCAN barriers differed in VASP by 0.04 eV (root mean square; 5% of their mean). Against the RPA at the same structures, 227 barriers differed by 14% of their mean in r²SCAN, 8% in HSE06, 7% in DD-PBE0 and 18% in HISS (root mean squares). On average r²SCAN's were 7% lower, and HISS's 7% higher. The following tests are of the same methods in amorphous In–Ga–Zn oxides, and not in this film. At 34 sites r²SCAN's search was repeated with twice the effort and another seed. Of their 50 lowest barriers, 37 stayed within 0.05 eV. The rest moved by a median of 24%, and three several-fold, mostly as the defect began in another form. At the full cutoff and with opposite finite differences, 12 hops' r²SCAN prefactors moved by 0.08 of a decade (root mean square; 20%), but the harmonic approximation itself wasn't tested. Converged again in cells eight times as large, in r²SCAN at the lower cutoff, 61 barriers moved by 0.10 eV (root mean square; 12% of their mean), and most where the defect rearranges the film widely. Nine more had saddles whose filled level lay over r²SCAN's conduction edge or within 0.3 eV of it, and at least four of those ionised. Even with their electrons kept at the defect, the nine fell by 25% on average (17% in HSE06 at those structures), and two by over 75%. ", "lab_check": "Nothing that this method gives for defects in this film has been checked against measurements. Against six measured amorphous oxides with Sn or Mg, HSE06's gaps were on average 31% too narrow, and HISS's and DD-PBE0's 12 and 15% off (root mean squares). What follows is of the same method in oxides of In, Ga and Zn alone. We found no measurement of single hops in a film, or of H⁻'s, so only H⁺'s long-range diffusion was tested. For H⁺ in crystalline In₂O₃, HSE06's diffusivity at 450 °C was 6 times the measured one, within our bar of 30 times, but its activation energy was 44% (0.21 eV) too high, which misses our bar of 25%. In amorphous InGaZnO₄, HSE06's diffusivity (a geometric mean of eight cells) was off from four measured ones by a factor of 12 (from the logarithms' root mean square), within the bar of 30, being about 12 times too low at 100 °C and 19 times too high at 400. Its activation energy was 54% (0.44 eV) over the slope through those four, which misses the bar of 25%, and the other methods' were 46 to 68% over. The search was widened after the first comparison, in which HSE06 had a factor of 14 and 61%. The four are from one study, by way of a later paper's figure, of films rich in H whose ratio we took to be 1:1:1, and don't lie on one line: deuterium's slope up to 200 °C is 0.89 eV, and H's from 300 °C is 1.29. In crystalline ZnO, where we set no bar as measured slopes disagree, HSE06's diffusivity at 300 °C was about 85 times two measured ones, which traps may lower. Models of films' anneals and transistors' drift that were built on like calculations have missed their tests against measurements.", "cell": {"atoms": "Sn52 O104", "side_Å": 12.57, "film's_density_g/cm³": 6.41}, "site": "cell 5, site 87, an O that was chosen at random, apart from its cell's others", "charges": [{"charge": "+1", "start": {"hydrogen_is": "a hydroxyl", "hydrogen": [{"nearest_O_Å": 1.0, "next_O_Å": 1.76, "between_those_O_Å": 2.72, "nearest_O's_metals": "Sn at 2.05 Å (5 O), Sn at 2.06 Å (6 O)", "Bader_charge_e": 0.64}]}, "search": "17 relaxations at neighbouring places, 21 NEBs and 24 saddles", "hops": [{"hop": "the proton moves to another O", "saddles_on_the_way": 2, "H_moves_Å": [1.72], "film's_change": {"furthest_move": "O by 0.58 Å", "move_over_0.5_Å": "1 O"}, "saddle": {"its_unstable_mode_moves_most": "H", "hydrogen": [{"nearest_O_Å": 0.984, "next_O_Å": 1.95, "between_those_O_Å": 2.69, "nearest_O's_metals": "Sn at 2.01 Å (6 O), Sn at 2.14 Å (6 O)", "Bader_charge_e": 0.64}], "atoms_within_3.5_Å_of_the_moving_H_xyz": "H 0.00 0.00 0.00; O 0.04 -0.25 -0.95; O 0.25 1.74 0.85; O 0.29 -1.04 1.96; Sn -1.60 0.37 -1.94; Sn 2.09 0.08 -1.46; Sn 0.22 0.78 2.65; O -1.79 0.68 2.07; O 2.04 -1.92 -0.41; O 2.79 0.38 0.44; O -2.52 1.72 -0.69; Sn -1.75 2.44 1.06; O 1.94 2.23 -1.23; Sn 1.36 -2.58 1.45; O -0.48 1.89 -2.75; O -0.47 -3.32 0.77; Sn 2.39 2.33 0.89", "imaginary_wavenumber_cm⁻¹": 375}, "end": {"hydrogen_is": "a hydroxyl", "hydrogen": [{"nearest_O_Å": 1.051, "next_O_Å": 1.41, "between_those_O_Å": 2.45, "nearest_O's_metals": "Sn at 2.08 Å (6 O), Sn at 2.24 Å (6 O), Sn at 2.34 Å (6 O)", "Bader_charge_e": 0.63}]}, "end_over_the_start_eV": {"r²SCAN": 0.04, "HSE06": 0.09, "DD-PBE0": 0.09, "HISS": 0.18, "HSE06, relaxed": 0.08}, "barrier_eV": {"r²SCAN": 0.24, "HSE06": 0.27, "DD-PBE0": 0.27, "HISS": 0.32, "HSE06, relaxed": 0.27}, "barrier's_range_across_methods": {"eV": 0.08, "percent_of_their_mean": 30}, "zero-point_change_eV": -0.03, "other_saddles_that_slow_it": [{"over_r²SCAN's_highest_eV": {"r²SCAN": -0.02, "HSE06": 0.01, "DD-PBE0": 0.01, "HISS": 0.04}, "imaginary_wavenumber_cm⁻¹": 760, "zero-point_change_eV": -0.13, "prefactor_THz": {"100 °C": 270.0, "250 °C": 98.0, "400 °C": 58.0}}], "rates": {"100 °C": {"prefactor_THz": 16.0, "log10_of_the_rate_per_second": {"r²SCAN": 10.0, "HSE06": 9.6, "DD-PBE0": 9.5, "HISS": 8.8, "HSE06, relaxed": 9.5}, "range_in_decades": 1.2, "H's_rate_over_D's": 1.4}, "250 °C": {"prefactor_THz": 14.0, "log10_of_the_rate_per_second": {"r²SCAN": 10.8, "HSE06": 10.5, "DD-PBE0": 10.5, "HISS": 9.9, "HSE06, relaxed": 10.5}, "range_in_decades": 0.9, "H's_rate_over_D's": 1.4}, "400 °C": {"prefactor_THz": 14.0, "log10_of_the_rate_per_second": {"r²SCAN": 11.3, "HSE06": 11.0, "DD-PBE0": 11.0, "HISS": 10.6, "HSE06, relaxed": 11.0}, "range_in_decades": 0.7, "H's_rate_over_D's": 1.4}}, "notes": ["Its rates, and H's over D's (in r²SCAN), count the other saddle given too, while the barrier and the prefactor beside them are those of r²SCAN's highest alone. A height over it is from single points at both saddles, as the search left them, with spin tested only at a narrow gap. Relaxed HSE06 takes HSE06's."]}, {"hop": "the proton moves to another O", "saddles_on_the_way": 2, "at_the_highest": "H turns on its O", "H_moves_Å": [2.52], "film's_change": {"furthest_move": "O by 0.69 Å", "move_over_0.5_Å": "1 O", "bonds_made": "1 Sn–O"}, "saddle": {"its_unstable_mode_moves_most": "H", "hydrogen": [{"nearest_O_Å": 0.971, "next_O_Å": 2.1, "between_those_O_Å": 2.64, "nearest_O's_metals": "Sn at 2.01 Å (6 O), Sn at 2.12 Å (6 O)", "Bader_charge_e": 0.63}], "atoms_within_3.5_Å_of_the_moving_H_xyz": "H 0.00 0.00 0.00; O 0.00 0.84 -0.49; O 1.90 -0.88 0.14; Sn 2.04 1.18 -0.97; O -0.55 -2.23 1.20; O 0.31 -1.70 -1.95; Sn -1.68 1.39 -1.44; O 0.19 -0.10 2.64; Sn 1.27 -1.57 2.00; Sn -0.69 -2.95 -0.80; O 0.20 2.85 1.38; O 2.72 1.43 0.94; O 2.10 -0.12 -2.51; O -2.51 -2.12 -0.38; O -1.61 0.09 -2.96", "imaginary_wavenumber_cm⁻¹": 226}, "end": {"hydrogen_is": "a hydroxyl", "hydrogen": [{"nearest_O_Å": 1.045, "next_O_Å": 1.46, "between_those_O_Å": 2.5, "nearest_O's_metals": "Sn at 2.00 Å (6 O), Sn at 2.09 Å (6 O)", "Bader_charge_e": 0.64}]}, "end_over_the_start_eV": {"r²SCAN": 0.2, "HSE06": 0.26, "DD-PBE0": 0.27, "HISS": 0.4, "HSE06, relaxed": 0.25}, "barrier_eV": {"r²SCAN": 0.36, "HSE06": 0.43, "DD-PBE0": 0.43, "HISS": 0.52, "HSE06, relaxed": 0.42}, "barrier's_range_across_methods": {"eV": 0.16, "percent_of_their_mean": 38}, "zero-point_change_eV": -0.04, "rates": {"100 °C": {"prefactor_THz": 30.0, "log10_of_the_rate_per_second": {"r²SCAN": 8.7, "HSE06": 7.7, "DD-PBE0": 7.6, "HISS": 6.4, "HSE06, relaxed": 7.8}, "range_in_decades": 2.2, "H's_rate_over_D's": 1.3}, "250 °C": {"prefactor_THz": 27.0, "log10_of_the_rate_per_second": {"r²SCAN": 10.0, "HSE06": 9.3, "DD-PBE0": 9.3, "HISS": 8.4, "HSE06, relaxed": 9.4}, "range_in_decades": 1.6, "H's_rate_over_D's": 1.2}, "400 °C": {"prefactor_THz": 27.0, "log10_of_the_rate_per_second": {"r²SCAN": 10.8, "HSE06": 10.2, "DD-PBE0": 10.2, "HISS": 9.5, "HSE06, relaxed": 10.3}, "range_in_decades": 1.2, "H's_rate_over_D's": 1.2}}}, {"hop": "the proton moves to another O", "saddles_on_the_way": 1, "at_the_highest": "H turns on its O", "H_moves_Å": [3.1], "film's_change": {"furthest_move": "O by 0.73 Å", "move_over_0.5_Å": "1 O"}, "saddle": {"its_unstable_mode_moves_most": "H", "hydrogen": [{"nearest_O_Å": 0.972, "next_O_Å": 2.0, "between_those_O_Å": 2.7, "nearest_O's_metals": "Sn at 2.07 Å (6 O), Sn at 2.09 Å (5 O)", "Bader_charge_e": 0.59}], "atoms_within_3.5_Å_of_the_moving_H_xyz": "H 0.00 0.00 0.00; O 0.35 0.49 -0.76; O 1.03 -0.72 1.56; O -1.96 0.12 1.27; Sn 1.45 -1.07 -1.61; Sn 0.24 2.49 -0.25; Sn -0.35 0.34 2.52; O -0.45 -1.65 -2.10; O -0.09 2.19 1.79; O 2.95 -0.19 -0.37; O -1.74 2.29 -0.83; Sn -2.51 -1.62 -1.59; O -2.48 -2.34 0.42", "imaginary_wavenumber_cm⁻¹": 519}, "end": {"hydrogen_is": "a hydroxyl", "hydrogen": [{"nearest_O_Å": 1.057, "next_O_Å": 1.4, "between_those_O_Å": 2.45, "nearest_O's_metals": "Sn at 2.06 Å (5 O), Sn at 2.13 Å (6 O)", "Bader_charge_e": 0.62}]}, "end_over_the_start_eV": {"r²SCAN": 0.28, "HSE06": 0.3, "DD-PBE0": 0.3, "HISS": 0.39, "HSE06, relaxed": 0.29}, "barrier_eV": {"r²SCAN": 0.5, "HSE06": 0.5, "DD-PBE0": 0.5, "HISS": 0.54, "HSE06, relaxed": 0.49}, "barrier's_range_across_methods": {"eV": 0.05, "percent_of_their_mean": 9}, "zero-point_change_eV": -0.01, "rates": {"100 °C": {"prefactor_THz": 11.0, "log10_of_the_rate_per_second": {"r²SCAN": 6.3, "HSE06": 6.3, "DD-PBE0": 6.3, "HISS": 5.8, "HSE06, relaxed": 6.4}, "range_in_decades": 0.6, "H's_rate_over_D's": 1.4}, "250 °C": {"prefactor_THz": 12.0, "log10_of_the_rate_per_second": {"r²SCAN": 8.2, "HSE06": 8.2, "DD-PBE0": 8.2, "HISS": 7.9, "HSE06, relaxed": 8.3}, "range_in_decades": 0.5, "H's_rate_over_D's": 1.3}, "400 °C": {"prefactor_THz": 12.0, "log10_of_the_rate_per_second": {"r²SCAN": 9.3, "HSE06": 9.3, "DD-PBE0": 9.3, "HISS": 9.0, "HSE06, relaxed": 9.4}, "range_in_decades": 0.4, "H's_rate_over_D's": 1.3}}}]}, {"charge": "−1", "start": {"hydrogen_is": "H on metal", "hydrogen": [{"nearest_O_Å": 2.427, "its_metals": "Sn at 1.69 Å (4 O)", "Bader_charge_e": -0.27}]}, "search": "22 relaxations at neighbouring places, 11 NEBs and 13 saddles", "ionising": "It can give electrons to the conduction band, as it becomes a hydroxyl. In r²SCAN the lowest such way found has its top 0.80 eV over the start. That is only an upper bound, and has no rate, since the band lies well over its true edge at this k-point.", "hops": [{"hop": "from H on metal to a hydroxyl", "saddles_on_the_way": 1, "H_moves_Å": [1.66], "film's_change": {"furthest_move": "O by 0.68 Å", "move_over_0.5_Å": "1 O and 1 Sn", "bonds_broken": "2 Sn–O", "bonds_made": "2 Sn–O"}, "saddle": {"its_unstable_mode_moves_most": "H", "hydrogen": [{"nearest_O_Å": 1.526, "its_metals": "Sn at 1.83 Å (4 O)", "Bader_charge_e": 0.06}], "atoms_within_3.5_Å_of_the_moving_H_xyz": "H 0.00 0.00 0.00; O 0.68 -0.24 1.34; Sn -0.75 0.67 -1.53; O -1.24 1.63 1.47; O 0.08 -2.57 0.26; Sn 0.75 1.63 2.02; O 0.83 2.57 0.15; O -2.51 -0.62 0.96; Sn 1.80 -1.89 1.12; O 0.85 0.77 -2.90; O 2.84 -1.29 -0.47; Sn -1.97 -2.44 0.72; O -1.88 -2.39 -1.34; O -1.67 2.54 -1.37; O -2.94 0.43 -1.65; O 1.25 -1.74 -2.70; O -1.27 -0.52 -3.18; O 3.20 1.25 -0.58", "imaginary_wavenumber_cm⁻¹": 624}, "end": {"hydrogen_is": "a hydroxyl", "hydrogen": [{"nearest_O_Å": 1.001, "next_O_Å": 1.73, "between_those_O_Å": 2.72, "nearest_O's_metals": "Sn at 2.06 Å (6 O), Sn at 2.09 Å (5 O)", "Bader_charge_e": 0.64}], "trapped_electrons": {"of_the_highest_filled_level": "Sn with 4 O has 34% (and gains 0.96 e)"}}, "end_over_the_start_eV": {"r²SCAN": -0.68, "HSE06": -0.63, "DD-PBE0": -0.59, "HISS": -0.33, "HSE06, relaxed": -0.65}, "barrier_eV": {"r²SCAN": 0.27, "HSE06": 0.36, "DD-PBE0": 0.38, "HISS": 0.57, "HSE06, relaxed": 0.38}, "barrier's_range_across_methods": {"eV": 0.29, "percent_of_their_mean": 75}, "zero-point_change_eV": -0.08, "rates": {"100 °C": {"prefactor_THz": 77.0, "log10_of_the_rate_per_second": {"r²SCAN": 10.2, "HSE06": 9.0, "DD-PBE0": 8.8, "HISS": 6.2, "HSE06, relaxed": 8.8}, "range_in_decades": 3.9, "H's_rate_over_D's": 2.2}, "250 °C": {"prefactor_THz": 39.0, "log10_of_the_rate_per_second": {"r²SCAN": 10.9, "HSE06": 10.1, "DD-PBE0": 9.9, "HISS": 8.1, "HSE06, relaxed": 10.0}, "range_in_decades": 2.8, "H's_rate_over_D's": 1.7}, "400 °C": {"prefactor_THz": 28.0, "log10_of_the_rate_per_second": {"r²SCAN": 11.4, "HSE06": 10.8, "DD-PBE0": 10.6, "HISS": 9.2, "HSE06, relaxed": 10.6}, "range_in_decades": 2.2, "H's_rate_over_D's": 1.5}}, "notes": ["At the end, in r²SCAN and HSE06, the highest filled level lies over the conduction edge or within 0.3 eV of it, so in a larger cell the band may take its electrons."]}], "notes": ["1 of the lowest hops didn't hold at the full cutoff."]}], "note_on_the_runs": "A run of rough relaxations has up to four, with the time of all and the steps of the longest.", "run_times": ["rough r²SCAN relaxations of a search, in our DFT code, 11 runs (157 atoms): 158 to 1,293 s each on 4 vCPUs (AMD EPYC, Intel Xeon).", "rough r²SCAN bands, with their saddles and descents, in our DFT code, 32 runs (157 atoms): 267 to 5,078 s each on 4 vCPUs (AMD EPYC, Intel Xeon).", "r²SCAN saddle search and single point, in our DFT code, 5 runs (157 atoms): 220 to 470 s each on 8 vCPUs (AMD EPYC).", "single points in HSE06, DD-PBE0, HISS, with the search for lower states, in our DFT code, 8 runs (157 atoms): 640 to 1,492 s each on 16 vCPUs (AMD EPYC, Intel Xeon).", "HSE06 saddle search and single point, in our DFT code, 4 runs (157 atoms): 851 to 1,879 s each on 16 vCPUs (AMD EPYC, Intel Xeon).", "r²SCAN relaxation and single point, in our DFT code, 5 runs (157 atoms): 170 to 327 s each on 8 vCPUs (AMD EPYC, Intel Xeon).", "HSE06 relaxation and single point, in our DFT code, 4 runs (157 atoms): 406 to 556 s each on 16 vCPUs (AMD EPYC, Intel Xeon).", "the whole cell's rough r²SCAN force constants, by finite differences, in our DFT code, 8 runs (157 atoms): 141 to 195 s each on one H100.", "single points in HSE06, DD-PBE0, HISS, with the search for lower states, in our DFT code (157 atoms): 38 s on one H100.", "HSE06 relaxation and single point, in our DFT code (157 atoms): 23 s on one H100.", "single points in r²SCAN, HSE06, DD-PBE0, HISS, with the search for lower states, in our DFT code, 3 runs (157 atoms): 38 to 54 s each on one H100."]}